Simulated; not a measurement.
{"formula": "LiGaTe2", "space_group": "I-42d", "property": "large polarons", "method": {"name": "r²SCAN+rVV10, by Fröhlich's model and Feynman's solution of it, from the band masses, the Born charges and the vibrations at Γ, with the response to a field in r²SCAN", "program": "dft", "known_error": "In our tests on six simple semiconductors and halides, the electrons' coupling lay within 20% of the value that follows from measurements in five (listed by Devreese, arXiv:cond-mat/0004497) and was half of it in CuCl (whose measured phonon we took from memory), and holes, edges of d or f bands and compounds of Pb, Bi or Po weren't tested."}, "notes": ["Spin–orbit coupling is left out. Where an edge is made of the levels of Te, other than s levels, it can change that carrier's mass severalfold, and the other values change with the mass.", "Masses are in electron masses, at the polar phonons' energy from each band edge, and α is the Fröhlich coupling. The model leaves out short-range forces, which can trap a carrier whatever its α.", "Here k is in the reciprocal vectors of the cell that is given.", "The remaining notes are on the crystal's structure and ground state.", "The gap in r²SCAN+rVV10 is typically 20 to 30% too narrow, by our tests.", "With spin–orbit coupling a gap in r²SCAN+rVV10 is usually too narrow, so it needn't be nearer the real one than the gap without."], "structure": {"cell": {"a": 6.335, "c": 11.754}, "sites": [["Li", "4a", 0, 0, 0], ["Ga", "4b", 0, 0, 0.5], ["Te", "8d", 0.2654, 0.25, 0.125]], "relaxed_in": "r²SCAN+rVV10", "starting_structure": "a calculated one from the Materials Project"}, "values": {"electron_frohlich_coupling": 0.678, "electron_polaron_binding_meV": 19, "electron_polaron_mass_m_e": 0.67, "hole_frohlich_coupling": 0.571, "hole_polaron_binding_meV": 16, "hole_polaron_mass_m_e": 0.49, "mean_longitudinal_polar_phonon_meV": 28}, "ground_state": {"method": "r²SCAN+rVV10", "program": "dft", "energy_above_hull_meV_per_atom": 0, "magnetic_order": "none"}, "notes_on_the_results": {"notes": ["ε∞ is 6.66 and ε₀ is 9.00, and 1/ε∞ − 1/ε₀, as a mean over directions, is 0.0390. The longitudinal polar modes that screen most lie between 10 and 43 meV. One mean stands for them only roughly.", "Electrons, at the zone-boundary point k = (0, 0, 1): the conductivity mass is 0.59, and α uses ⟨√m⟩² = 0.59, over 2 bands. Summed over the polar modes, α is 0.68, and with a mean phonon of 28 meV the length √(ħ/2mω) is 15.3 Å. The polaron is bound by 19.1 meV, and its mass is 0.67. By direction and band, the masses run from about 0.22 to 1.7 or more, so one mass stands for them only roughly. Another valley at a point near k = (0.48, 0.48, 0), 0.09 eV further from the gap, is left out.", "Holes, at Γ: the conductivity mass is 0.44, and α uses ⟨√m⟩² = 0.42. Summed over the polar modes, α is 0.57, and with a mean phonon of 28 meV the length √(ħ/2mω) is 18.0 Å. The polaron is bound by 16.2 meV, and its mass is 0.49.", "Each band within 0.12 eV of an edge is calculated out to 0.4 Å⁻¹ from it, and interpolated smoothly between the calculated directions. The conductivity mass is from the carriers' mean squared speed in those bands, by Boltzmann's weights. Their kT is set to two fifths of the phonons' energy, so that a parabolic band's current would be carried at that energy.", "For the coupling and the range of masses, a band is taken as a parabola in each direction, which understates α and the polaron's mass where it flattens further out. Where it doesn't reach the phonons' energy, the parabola is fitted where it comes nearest to that, and is rough. In the coupling, a split-off band counts by its Boltzmann factor at 300 K, or is left out if it's over 0.04 eV away and flat in some direction. A polaron's mass is the conductivity mass times the factor that Feynman's whole solution gives for the ellipsoid that best fits its band."]}, "run_times": {"this_property": ["r²SCAN+rVV10 finite-difference Γ-point phonons with their ground state (8 atoms, 75 k-points): 34 s on 16 vCPUs (AMD EPYC).", "r²SCAN DFPT permittivity and Born charges with their ground state (8 atoms, 75 k-points, further k-points of its own for the field's response): 29 s on 4 vCPUs (Intel Xeon 6975P-C).", "r²SCAN+rVV10 single point with band energies, 2 runs (8 atoms, 36 k-points, bands at 49 k-points): 20 to 21 s each on 4 vCPUs (AMD EPYC).", "r²SCAN+rVV10 single point with band energies, 3 runs (8 atoms, 36 k-points): from 6 s (bands at 4 k-points) to 17 s (bands at 25 k-points) on 4 vCPUs (AMD EPYC), summing to 31 s.", "Together these used 16 vCPU-minutes."]}}